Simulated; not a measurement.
{"formula": "Ac2GeMoO8", "space_group": "I-4", "property": "relaxed structure and formation energy", "method": {"name": "r²SCAN", "program": "dft", "known_error": "On oxides and halides in our tests, it missed measured formation enthalpies by 0.07 eV per atom and volumes by 1% on average."}, "notes": ["A learned potential took the relaxation's first steps, and DFT finished it. No distortion of lower symmetry was looked for, except any that an order of spins or orbitals brings, so the crystal may be unstable against one.", "The values with spin–orbit coupling rest on a further run, with no atom moved. All the others leave it out.", "The hull is built from a list of measured and predicted phases of these elements, in the same method. Most of those were relaxed by a learned potential and then loosely by DFT, which in a few left the potential's cell as it was.", "In our tests the cohesive energies of 22 transition metals missed by 0.4 eV per atom on average, and a compound carries its elements' errors in proportion.", "A label such as Ac1 counts that element's sites, in the structure's order.", "Our list of phases has no other structure of this formula, so none was compared.", "Actinium has no stable isotope, so this crystal is radioactive.", "The gap in r²SCAN is typically 20 to 30% too narrow, by our tests."], "structure": {"cell": {"a": 5.393, "c": 12.134}, "sites": [["Ac", "2a", 0, 0, 0], ["Ac", "2c", 0, 0.5, 0.25], ["Ge", "2b", 0, 0, 0.5], ["Mo", "2d", 0, 0.5, 0.75], ["O", "8g", 0.1289, 0.2527, 0.8269], ["O", "8g", 0.1409, 0.7646, 0.4181]], "relaxed_in": "r²SCAN", "before_relaxation": {"source": "a guess, made by putting other elements into another crystal's structure, and relaxing or resizing it with learned potentials", "space_group": "I-4", "cell": {"a": 5.368, "c": 12.053}, "sites": [["Ac", "2a", 0, 0, 0], ["Ac", "2c", 0, 0.5, 0.25], ["Ge", "2b", 0, 0, 0.5], ["Mo", "2d", 0, 0.5, 0.75], ["O", "8g", 0.1287, 0.2482, 0.827], ["O", "8g", 0.1406, 0.7634, 0.4182]]}}, "values": {"formation_energy_eV_per_atom": -2.874, "energy_above_hull_meV_per_atom": 0, "cohesive_energy_eV_per_atom": 6.15, "band_gap_eV": 2.83, "gap_is_direct": false, "least_direct_gap_eV": 2.89, "density_g_per_cm3": 7.06, "volume_Å3_per_atom": 14.7, "magnetic_order": "none", "formation_energy_with_spin_orbit_eV_per_atom": -2.871, "band_gap_with_spin_orbit_eV": 2.79, "least_direct_gap_with_spin_orbit_eV": 2.83, "dimensions_of_bonding": 3, "is_polar": false, "nearest_neighbours_Å": {"Mo–O": 1.77, "Ge–O": 1.78, "Ac–O": 2.59}, "neighbours": {"Ac1": "8 O at 2.60 Å [AcO₈ triangular dodecahedron]", "Ac2": "8 O (4 at 2.59 and 4 at 2.60 Å) [AcO₈ triangular dodecahedron]", "Ge": "4 O at 1.78 Å [GeO₄ tetrahedron]", "Mo": "4 O at 1.77 Å [MoO₄ tetrahedron, angles 106 to 116°]", "O1": "1 Mo at 1.77 Å and 2 Ac at 2.59 and 2.60 Å", "O2": "1 Ge at 1.78 Å and 2 Ac at 2.60 Å"}, "shortest_distances_of_other_pairs_Å": {"Ac–Ge": 3.81, "Ac–Mo": 3.81}, "lowest_mixture_of_other_formulas": [{"formula": "Ac2Ge2O7", "space_group": "P1", "share_of_atoms": 0.458, "formation_energy_eV_per_atom": -2.816, "structure_is_by_analogy": true}, {"formula": "Ac2Mo3O12", "space_group": "C2/c", "share_of_atoms": 0.354, "formation_energy_eV_per_atom": -2.756, "structure_is_by_analogy": true}, {"formula": "Ac2MoO6", "space_group": "I4_1/acd", "share_of_atoms": 0.188, "formation_energy_eV_per_atom": -3.166, "structure_is_by_analogy": true}], "energy_above_that_mixture_meV_per_atom": -13}, "notes_on_the_results": {"notes": ["Through its 8 O, each Ac shares edges with 4 Ac, and corners with 4 Ge and 4 Mo. Through its 4 O, Ge shares corners with 8 Ac. Through its 4 O, Mo shares corners with 8 Ac.", "The formation energy is relative to fcc Ac, diamond Ge, bcc Mo and O₂ molecules.", "The relaxed crystal is itself among the listed phases, one built by analogy with a form of Gd₂GeMoO₈.", "No moments survive from a start with parallel spins.", "The band gap is indirect, from a point near k = (0.28, 0.21, 1) to the zone-boundary point k = (0.5, 0.5, 0). The least direct gap lies at Γ. Here k is in the reciprocal axes of the conventional cell."]}, "run_times": {"relaxation_and_ground_state": ["The learned potential PET-MAD, first guess at the structure, which DFT may not use (12 atoms): 13 s on 4 vCPUs (AMD EPYC).", "r²SCAN single point, 3 runs (12 atoms): from 10 s (32 k-points) to 59 s (75 k-points, spin-polarised) on 4 vCPUs (Intel Xeon), summing to 95 s.", "r²SCAN relaxation (12 atoms, 75 k-points, 6 steps): 63 s on 4 vCPUs (Intel Xeon).", "r²SCAN single point with band energies, 3 runs (12 atoms, 75 k-points): from 18 s (bands at 15 k-points) to 27 s (bands at 51 k-points) on 4 vCPUs (Intel Xeon), summing to 64 s.", "r²SCAN+SOC single point with band energies (12 atoms, 32 k-points, bands at 9 k-points): 77 s on 4 vCPUs (Intel Xeon).", "Together these used 21 vCPU-minutes."]}}